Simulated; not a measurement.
{"series": "ZrO2 with n Mn on cation sites and n anion vacancies, in a cell of 32 formula units, stress-free", "what_changes": "the number n", "about": "These values are gathered from the members' own records, and the series may have further members that aren't given here. A pair of members is compared in the methods that have both. The methods disagree on it if two put it in opposite orders, each by more than any stated margin, and it's otherwise too close to tell if one is within that margin. Signs are counted likewise. A percentage is null where the mean size is within the margin. Agreement between methods doesn't show that they're right.", "quantities": [{"quantity": "the monoclinic (P2₁/c) phase's energy over the polar phase's, in meV per formula unit", "methods_and_checks": ["DFT, from structures that the learned potential PET-MAD proposed. Each semilocal functional has its own relaxations, and any other method is a single point on those of r²SCAN+rVV10. The nearest checks against measurements follow, for r²SCAN+rVV10. The tetragonal phase's energy over the monoclinic's at 0 K, against the heats of that change in hot HfO2 and ZrO2: 28% too high on 2 values (mark 30%); the change is 98% off. This missed our marks. Whether the dopants with which one lab found a high remanent polarisation (Y, La, Sr, Ba, Nd, Sm and Er) favour polar over monoclinic HfO2, at 6.25%, more than those with a low one (Al, Ga, In, Mg, Co and Ni): 42 of 42 pairs go the right way. This met our marks. The order within either group wasn't tested. Which way HfO2's phases move with more Y, Sr, Ba, Mg or Ce, against experiment: 5 of 6 go the right way. This met our marks. The wrong one is Mg's."], "members": [{"member": "n = 0 (Zr32O64)", "r²SCAN+rVV10": -34.2, "r²SCAN": -50.4, "PBEsol": -52.7, "LDA": -39.5, "HSE06": -62.7, "RPA@r²SCAN": -39.3}, {"member": "n = 1 (Zr31MnO63)", "r²SCAN+rVV10": -30.2, "r²SCAN": -46.2, "PBEsol": -47.8, "LDA": -34.9, "HSE06": -59.5}, {"member": "n = 2 (Zr30Mn2O62)", "r²SCAN": -49.7, "PBEsol": -50.9, "LDA": -38.8, "HSE06": -62.8}, {"member": "n = 3 (Zr29Mn3O61)", "note": "Its own record lists a doubt. Of two searches for the stress-free polar phase, before any neutral vacancy was added, the less distorted cell was kept, which lay 20% of the way to another phase or variant. The other, at 28%, was 5 meV per formula unit lower in r²SCAN+rVV10.", "r²SCAN": -38.9, "PBEsol": -40.5, "LDA": -26.1, "HSE06": -53.1}]}, {"quantity": "the tetragonal (P4₂/nmc) phase's energy over the polar phase's, in meV per formula unit", "methods_and_checks": ["DFT, from structures that the learned potential PET-MAD proposed. Each semilocal functional has its own relaxations, and any other method is a single point on those of r²SCAN+rVV10. The nearest checks against measurements follow, for r²SCAN+rVV10. The tetragonal phase's energy over the monoclinic's at 0 K, against the heats of that change in hot HfO2 and ZrO2: 28% too high on 2 values (mark 30%); the change is 98% off. This missed our marks. Whether the dopants with which one lab found a high remanent polarisation (Y, La, Sr, Ba, Nd, Sm and Er) favour polar over monoclinic HfO2, at 6.25%, more than those with a low one (Al, Ga, In, Mg, Co and Ni): 42 of 42 pairs go the right way. This met our marks. The order within either group wasn't tested. Which way HfO2's phases move with more Y, Sr, Ba, Mg or Ce, against experiment: 5 of 6 go the right way. This met our marks. The wrong one is Mg's."], "members": [{"member": "n = 0 (Zr32O64)", "r²SCAN+rVV10": 26.8, "r²SCAN": 30.4, "PBEsol": 26.0, "LDA": 10.1, "HSE06": 31.7, "RPA@r²SCAN": 24.3}, {"member": "n = 1 (Zr31MnO63)", "r²SCAN+rVV10": 17.4, "r²SCAN": 22.1, "PBEsol": 17.6, "LDA": 0.9, "HSE06": 22.3}, {"member": "n = 2 (Zr30Mn2O62)", "r²SCAN": -3.9, "PBEsol": -8.4, "LDA": -26.2, "HSE06": -4.2}, {"member": "n = 3 (Zr29Mn3O61)", "note": "Its own record lists a doubt. Of two searches for the stress-free polar phase, before any neutral vacancy was added, the less distorted cell was kept, which lay 20% of the way to another phase or variant. The other, at 28%, was 5 meV per formula unit lower in r²SCAN+rVV10. In the tetragonal phase the DFT code warned of lower_energy_magnetic_state.", "r²SCAN": -30.5, "PBEsol": -31.9, "LDA": -48.0, "HSE06": -32.3}]}, {"quantity": "the polar phase's gap, in eV", "methods_and_checks": ["DFT, from structures that the learned potential PET-MAD proposed. Each semilocal functional has its own relaxations, and any other method is a single point on those of r²SCAN+rVV10. The gap counts a defect's level. The nearest checks against measurements follow. The HSE06 gap, against a film of Hf0.5Zr0.5O2: 6% too high on 1 value (mark 10%). This met our marks."], "members": [{"member": "n = 0 (Zr32O64)", "r²SCAN+rVV10": 4.4, "r²SCAN": 4.4, "PBEsol": 3.87, "LDA": 3.9, "HSE06": 5.52, "G₀W₀@r²SCAN": 5.76}, {"member": "n = 1 (Zr31MnO63)", "r²SCAN+rVV10": 2.06, "r²SCAN": 2.14, "PBEsol": 1.41, "LDA": 1.09, "HSE06": 3.55}, {"member": "n = 2 (Zr30Mn2O62)", "r²SCAN+rVV10": 2.01, "r²SCAN": 2.08, "PBEsol": 1.34, "LDA": 1.02, "HSE06": 3.5}, {"member": "n = 3 (Zr29Mn3O61)", "note": "Its own record lists a doubt. Of two searches for the stress-free polar phase, before any neutral vacancy was added, the less distorted cell was kept, which lay 20% of the way to another phase or variant. The other, at 28%, was 5 meV per formula unit lower in r²SCAN+rVV10.", "r²SCAN+rVV10": 1.86, "r²SCAN": 1.98, "PBEsol": 1.21, "LDA": 0.87, "HSE06": 3.38}], "agreement": {"margin": 0.03, "all methods": {"on_each_member's_sign": {"agree": 4, "disagree": 0}, "on_each_pair's_order": {"agree": 6, "disagree": 0}}, "r²SCAN against r²SCAN+rVV10": {"on_each_member's_sign": {"agree": 4, "disagree": 0}, "on_each_pair's_order": {"agree": 6, "disagree": 0}, "mean_difference": 0.0675, "mean_absolute_difference_as_percent_of_the_mean_size": 2.6, "mean_absolute_difference_in_changes_between_members_as_percent_of_their_mean_size": 4.8}, "PBEsol against r²SCAN+rVV10": {"on_each_member's_sign": {"agree": 4, "disagree": 0}, "on_each_pair's_order": {"agree": 6, "disagree": 0}, "mean_difference": -0.625, "mean_absolute_difference_as_percent_of_the_mean_size": 24.2, "mean_absolute_difference_in_changes_between_members_as_percent_of_their_mean_size": 5.5}, "LDA against r²SCAN+rVV10": {"on_each_member's_sign": {"agree": 4, "disagree": 0}, "on_each_pair's_order": {"agree": 6, "disagree": 0}, "mean_difference": -0.863, "mean_absolute_difference_as_percent_of_the_mean_size": 33.4, "mean_absolute_difference_in_changes_between_members_as_percent_of_their_mean_size": 19.4}, "HSE06 against r²SCAN+rVV10": {"on_each_member's_sign": {"agree": 4, "disagree": 0}, "on_each_pair's_order": {"agree": 6, "disagree": 0}, "mean_difference": 1.4, "mean_absolute_difference_as_percent_of_the_mean_size": 54.4, "mean_absolute_difference_in_changes_between_members_as_percent_of_their_mean_size": 15.6}}}, {"quantity": "the barrier to uniform reversal by the tetragonal structure, in meV per formula unit", "methods_and_checks": ["DFT, from structures that the learned potential PET-MAD proposed. Each semilocal functional has its own relaxations, and any other method is a single point on those of r²SCAN+rVV10. A barrier is its top over the starting state, so it leaves out the larger climb from any lower structure on the way. Barriers have no measured values. The nearest checks against measurements follow, for r²SCAN+rVV10. The steepest slope of a uniform reversal's energy against its polarisation, on the route where it's least, against the coercive fields along c of (111) HfO2 films with Ce, Y or Zr: 7.7 times as large on 5 values (mark 50%). This missed our marks. Films switch by nuclei and moving walls."], "members": [{"member": "n = 0 (Zr32O64)", "r²SCAN+rVV10": 42.2, "r²SCAN": 40.8, "PBEsol": 41.5, "LDA": 39.0, "HSE06": 41.1, "RPA@r²SCAN": 45.6}, {"member": "n = 1 (Zr31MnO63)", "r²SCAN+rVV10": 32.3, "r²SCAN": 32.0, "PBEsol": 32.1, "LDA": 28.3, "HSE06": 31.2}, {"member": "n = 2 (Zr30Mn2O62)", "note": "Its own record lists a doubt. The free path reaches the same state as the route by the tetragonal structure over a lower top whose rows are also in step, so that band's barrier may be only an upper bound. The rest of the free path needn't be uniform, though.", "r²SCAN": 28.0, "PBEsol": 27.0, "LDA": 22.9, "HSE06": 26.6}, {"member": "n = 3 (Zr29Mn3O61)", "note": "Its own record lists a doubt. Of two searches for the stress-free polar phase, before any neutral vacancy was added, the less distorted cell was kept, which lay 20% of the way to another phase or variant. The other, at 28%, was 5 meV per formula unit lower in r²SCAN+rVV10. The free path reaches the same state as the route by the tetragonal structure over a lower top whose rows are also in step, so that band's barrier may be only an upper bound. The rest of the free path needn't be uniform, though. In images of the route by the tetragonal structure, the DFT code warned of lower_energy_magnetic_state.", "r²SCAN": 16.1, "LDA": 10.2, "HSE06": 15.0}]}, {"quantity": "the barrier to uniform reversal across the cation planes, in meV per formula unit", "methods_and_checks": ["DFT, from structures that the learned potential PET-MAD proposed. Each semilocal functional has its own relaxations, and any other method is a single point on those of r²SCAN+rVV10. A barrier is its top over the starting state, so it leaves out the larger climb from any lower structure on the way. Barriers have no measured values. The nearest checks against measurements follow, for r²SCAN+rVV10. The steepest slope of a uniform reversal's energy against its polarisation, on the route where it's least, against the coercive fields along c of (111) HfO2 films with Ce, Y or Zr: 7.7 times as large on 5 values (mark 50%). This missed our marks. Films switch by nuclei and moving walls."], "members": [{"member": "n = 0 (Zr32O64)", "r²SCAN+rVV10": 129.1, "r²SCAN": 142.4, "PBEsol": 134.8, "LDA": 130.7, "HSE06": 163.8, "RPA@r²SCAN": 144.0}, {"member": "n = 1 (Zr31MnO63)", "r²SCAN+rVV10": 125.8, "r²SCAN": 137.3, "PBEsol": 129.0, "LDA": 126.0, "HSE06": 157.7}, {"member": "n = 2 (Zr30Mn2O62)", "r²SCAN+rVV10": 121.4, "r²SCAN": 131.2, "PBEsol": 122.4, "LDA": 119.9, "HSE06": 150.0}, {"member": "n = 3 (Zr29Mn3O61)", "note": "Its own record lists a doubt. Of two searches for the stress-free polar phase, before any neutral vacancy was added, the less distorted cell was kept, which lay 20% of the way to another phase or variant. The other, at 28%, was 5 meV per formula unit lower in r²SCAN+rVV10.", "r²SCAN+rVV10": 142.4, "r²SCAN": 151.4, "PBEsol": 138.1, "LDA": 135.8, "HSE06": 169.1}], "agreement": {"margin": 2.0, "all methods": {"on_each_member's_sign": {"agree": 4, "disagree": 0}, "on_each_pair's_order": {"agree": 6, "disagree": 0}}, "r²SCAN against r²SCAN+rVV10": {"on_each_member's_sign": {"agree": 4, "disagree": 0}, "on_each_pair's_order": {"agree": 6, "disagree": 0}, "mean_difference": 10.9, "mean_absolute_difference_as_percent_of_the_mean_size": 8.4, "mean_absolute_difference_in_changes_between_members_as_percent_of_their_mean_size": 22.0}, "PBEsol against r²SCAN+rVV10": {"on_each_member's_sign": {"agree": 4, "disagree": 0}, "on_each_pair's_order": {"agree": 6, "disagree": 0}, "mean_difference": 1.4, "mean_absolute_difference_as_percent_of_the_mean_size": 2.7, "mean_absolute_difference_in_changes_between_members_as_percent_of_their_mean_size": 48.6}, "LDA against r²SCAN+rVV10": {"on_each_member's_sign": {"agree": 4, "disagree": 0}, "on_each_pair's_order": {"agree": 6, "disagree": 0}, "mean_difference": -1.57, "mean_absolute_difference_as_percent_of_the_mean_size": 1.9, "mean_absolute_difference_in_changes_between_members_as_percent_of_their_mean_size": 39.7}, "HSE06 against r²SCAN+rVV10": {"on_each_member's_sign": {"agree": 4, "disagree": 0}, "on_each_pair's_order": {"agree": 6, "disagree": 0}, "mean_difference": 30.5, "mean_absolute_difference_as_percent_of_the_mean_size": 23.5, "mean_absolute_difference_in_changes_between_members_as_percent_of_their_mean_size": 41.2}}}, {"quantity": "the barrier on the lowest free path found, in meV per formula unit", "methods_and_checks": ["DFT, from structures that the learned potential PET-MAD proposed. Each semilocal functional has its own relaxations, and any other method is a single point on those of r²SCAN+rVV10. A barrier is its top over the starting state, so it leaves out the larger climb from any lower structure on the way. On a free path the rows of atoms needn't reverse in step, so its barrier depends on the cell's size. The main method is r²SCAN+rVV10. The other methods have only the saddle that is highest in the main one. Barriers have no measured values. The nearest checks against measurements follow, for r²SCAN+rVV10. The steepest slope of a uniform reversal's energy against its polarisation, on the route where it's least, against the coercive fields along c of (111) HfO2 films with Ce, Y or Zr: 7.7 times as large on 5 values (mark 50%). This missed our marks. Films switch by nuclei and moving walls."], "members": [{"member": "n = 0 (Zr32O64)", "note": "Its rows are in step at its top.", "r²SCAN+rVV10": 42.2, "r²SCAN": 40.8, "PBEsol": 41.6, "LDA": 38.3, "HSE06": 40.9}, {"member": "n = 1 (Zr31MnO63)", "r²SCAN+rVV10": 29.8, "r²SCAN": 30.2, "PBEsol": 29.8, "LDA": 24.9, "HSE06": 29.4}, {"member": "n = 2 (Zr30Mn2O62)", "note": "Its rows are in step at its top.", "r²SCAN+rVV10": 24.6, "r²SCAN": 24.5, "PBEsol": 23.4, "LDA": 19.9, "HSE06": 23.5}, {"member": "n = 3 (Zr29Mn3O61)", "note": "Its rows are in step at its top. Not every route had a reversed state to search towards. Its own record lists a doubt. Of two searches for the stress-free polar phase, before any neutral vacancy was added, the less distorted cell was kept, which lay 20% of the way to another phase or variant. The other, at 28%, was 5 meV per formula unit lower in r²SCAN+rVV10.", "r²SCAN+rVV10": 12.2, "r²SCAN": 12.1, "PBEsol": 10.7, "LDA": 8.3, "HSE06": 12.4}], "agreement": {"margin": 2.0, "all methods": {"on_each_member's_sign": {"agree": 4, "disagree": 0}, "on_each_pair's_order": {"agree": 6, "disagree": 0}}, "r²SCAN against r²SCAN+rVV10": {"on_each_member's_sign": {"agree": 4, "disagree": 0}, "on_each_pair's_order": {"agree": 6, "disagree": 0}, "mean_difference": -0.3, "mean_absolute_difference_as_percent_of_the_mean_size": 1.8, "mean_absolute_difference_in_changes_between_members_as_percent_of_their_mean_size": 5.7}, "PBEsol against r²SCAN+rVV10": {"on_each_member's_sign": {"agree": 4, "disagree": 0}, "on_each_pair's_order": {"agree": 6, "disagree": 0}, "mean_difference": -0.825, "mean_absolute_difference_as_percent_of_the_mean_size": 3.0, "mean_absolute_difference_in_changes_between_members_as_percent_of_their_mean_size": 5.4}, "LDA against r²SCAN+rVV10": {"on_each_member's_sign": {"agree": 4, "disagree": 0}, "on_each_pair's_order": {"agree": 6, "disagree": 0}, "mean_difference": -4.35, "mean_absolute_difference_as_percent_of_the_mean_size": 16.0, "mean_absolute_difference_in_changes_between_members_as_percent_of_their_mean_size": 4.0}, "HSE06 against r²SCAN+rVV10": {"on_each_member's_sign": {"agree": 4, "disagree": 0}, "on_each_pair's_order": {"agree": 6, "disagree": 0}, "mean_difference": -0.65, "mean_absolute_difference_as_percent_of_the_mean_size": 2.8, "mean_absolute_difference_in_changes_between_members_as_percent_of_their_mean_size": 5.5}}}, {"quantity": "the polarisation that reverses by the tetragonal structure, in μC/cm²", "methods_and_checks": ["DFT, from structures that the learned potential PET-MAD proposed. Each semilocal functional has its own relaxations, and any other method is a single point on those of r²SCAN+rVV10. The nearest checks against measurements follow, for r²SCAN+rVV10. The polarisation by the tetragonal route, against spontaneous ones inferred from Y-doped HfO2 films: 12% off on 3 values (mark 20%). This met our marks. That polarisation, against √3 times the remanent one of (111) HfO2 films with Ce, Y or Zr: 2.1 times as large on 5 values (mark 20%); the changes are 46% off; 2 of 2 go the right way. This missed our marks. A remanent value counts only the part of a film that is polar and switches."], "members": [{"member": "n = 0 (Zr32O64)", "r²SCAN+rVV10": 53.7, "r²SCAN": 51.7, "PBEsol": 54.5, "LDA": 56.4}, {"member": "n = 1 (Zr31MnO63)", "r²SCAN+rVV10": 49.5, "r²SCAN": 47.5, "PBEsol": 50.2, "LDA": 51.9}, {"member": "n = 2 (Zr30Mn2O62)", "r²SCAN+rVV10": 45.2, "r²SCAN": 43.4, "PBEsol": 45.9, "LDA": 47.5}, {"member": "n = 3 (Zr29Mn3O61)", "note": "Its own record lists a doubt. Of two searches for the stress-free polar phase, before any neutral vacancy was added, the less distorted cell was kept, which lay 20% of the way to another phase or variant. The other, at 28%, was 5 meV per formula unit lower in r²SCAN+rVV10. In images of the route by the tetragonal structure, the DFT code warned of lower_energy_magnetic_state.", "r²SCAN+rVV10": 40.4, "r²SCAN": 40.2, "PBEsol": 42.4, "LDA": 41.0}], "agreement": {"margin": 0.3, "all methods": {"on_each_member's_sign": {"agree": 4, "disagree": 0}, "on_each_pair's_order": {"agree": 6, "disagree": 0}}, "r²SCAN against r²SCAN+rVV10": {"on_each_member's_sign": {"agree": 4, "disagree": 0}, "on_each_pair's_order": {"agree": 6, "disagree": 0}, "mean_difference": -1.5, "mean_absolute_difference_as_percent_of_the_mean_size": 3.2, "mean_absolute_difference_in_changes_between_members_as_percent_of_their_mean_size": 12.7}, "PBEsol against r²SCAN+rVV10": {"on_each_member's_sign": {"agree": 4, "disagree": 0}, "on_each_pair's_order": {"agree": 6, "disagree": 0}, "mean_difference": 1.05, "mean_absolute_difference_as_percent_of_the_mean_size": 2.2, "mean_absolute_difference_in_changes_between_members_as_percent_of_their_mean_size": 9.0}, "LDA against r²SCAN+rVV10": {"on_each_member's_sign": {"agree": 4, "disagree": 0}, "on_each_pair's_order": {"agree": 6, "disagree": 0}, "mean_difference": 2.0, "mean_absolute_difference_as_percent_of_the_mean_size": 4.2, "mean_absolute_difference_in_changes_between_members_as_percent_of_their_mean_size": 14.5}}}, {"quantity": "the polarisation that reverses across the cation planes, in μC/cm²", "methods_and_checks": ["DFT, from structures that the learned potential PET-MAD proposed. Each semilocal functional has its own relaxations, and any other method is a single point on those of r²SCAN+rVV10. The nearest checks against measurements follow, for r²SCAN+rVV10. The polarisation by the tetragonal route, against spontaneous ones inferred from Y-doped HfO2 films: 12% off on 3 values (mark 20%). This met our marks. That polarisation, against √3 times the remanent one of (111) HfO2 films with Ce, Y or Zr: 2.1 times as large on 5 values (mark 20%); the changes are 46% off; 2 of 2 go the right way. This missed our marks. A remanent value counts only the part of a film that is polar and switches."], "members": [{"member": "n = 0 (Zr32O64)", "r²SCAN+rVV10": 66.5, "r²SCAN": 67.8, "PBEsol": 66.2, "LDA": 66.1}, {"member": "n = 1 (Zr31MnO63)", "r²SCAN+rVV10": 65.2, "r²SCAN": 66.6, "PBEsol": 65.3, "LDA": 65.3}, {"member": "n = 2 (Zr30Mn2O62)", "r²SCAN+rVV10": 63.8, "r²SCAN": 65.1, "PBEsol": 64.2, "LDA": 64.4}, {"member": "n = 3 (Zr29Mn3O61)", "note": "Its own record lists a doubt. Of two searches for the stress-free polar phase, before any neutral vacancy was added, the less distorted cell was kept, which lay 20% of the way to another phase or variant. The other, at 28%, was 5 meV per formula unit lower in r²SCAN+rVV10.", "r²SCAN+rVV10": 71.9, "r²SCAN": 72.2, "PBEsol": 71.6, "LDA": 73.4}], "agreement": {"margin": 0.3, "all methods": {"on_each_member's_sign": {"agree": 4, "disagree": 0}, "on_each_pair's_order": {"agree": 6, "disagree": 0}}, "r²SCAN against r²SCAN+rVV10": {"on_each_member's_sign": {"agree": 4, "disagree": 0}, "on_each_pair's_order": {"agree": 6, "disagree": 0}, "mean_difference": 1.07, "mean_absolute_difference_as_percent_of_the_mean_size": 1.6, "mean_absolute_difference_in_changes_between_members_as_percent_of_their_mean_size": 12.9}, "PBEsol against r²SCAN+rVV10": {"on_each_member's_sign": {"agree": 4, "disagree": 0}, "on_each_pair's_order": {"agree": 6, "disagree": 0}, "mean_difference": -0.025, "mean_absolute_difference_as_percent_of_the_mean_size": 0.4, "mean_absolute_difference_in_changes_between_members_as_percent_of_their_mean_size": 9.8}, "LDA against r²SCAN+rVV10": {"on_each_member's_sign": {"agree": 4, "disagree": 0}, "on_each_pair's_order": {"agree": 6, "disagree": 0}, "mean_difference": 0.45, "mean_absolute_difference_as_percent_of_the_mean_size": 1.0, "mean_absolute_difference_in_changes_between_members_as_percent_of_their_mean_size": 24.2}}}]}